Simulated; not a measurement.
{"formula": "La2Au6Ge3", "space_group": "P-62m", "property": "electron–phonon coupling and superconductivity", "method": {"name": "An attempt at harmonic phonons and their coupling to the electrons by linear response in PBEsol, with spin–orbit coupling", "program": "dft", "known_error": "In our tests on 11 heavy superconductors it gave 0.4 to 3.4 times the measured transition temperatures, and typically 0.8 times."}, "notes": ["The second relaxation has no spin–orbit coupling.", "It's in PBEsol since we don't run r²SCAN's linear response with spin–orbit coupling."], "structure": {"cell": {"a": 7.796, "c": 4.483}, "sites": [["La", "2c", "1/3", "2/3", 0], ["Au", "3f", 0.2078, 0, 0], ["Au", "3g", 0.6767, 0, 0.5], ["Ge", "3g", 0.3527, 0, 0.5]], "relaxed_in": "r²SCAN", "starting_structure": "a calculated one from the Alexandria database"}, "values": {"electron_phonon_coupling_lambda": null, "superconducting_temperature_K": null}, "ground_state": {"method": "r²SCAN", "program": "dft", "energy_above_hull_meV_per_atom": 18, "magnetic_order": "none"}, "notes_on_the_results": {"notes": ["No value is given. In PBEsol it has an imaginary harmonic phonon, of 1.3i meV at q = (0.5, 0, 0) in the reciprocal axes of the cell that is given, which is small enough to be an error of the meshes or the functional. In that phonon, Au has 85% of the atoms' mean square displacement and La 14%. That displacement is 100% in the plane of a and b. Of the mean square motion between Au and its nearest neighbours (Ge), 1% is along the bonds and the rest across them. The interpolated phonons have a larger imaginary one, of 2.4i meV, which may be a real instability or the interpolation's fault. There were 2 runs, in which the phonons' mesh, the k-points and the Fermi surface's mesh stood for supercells of the following widths. At 13, 40 and 106 Å, a calculated phonon was imaginary, at 1.3i meV. At 15, 31 and 93 Å, the same happened. No larger mesh was tried, by our limits on a calculation's memory and time. For the linear response, the crystal was first relaxed again in PBEsol, where its volume is 3.4% smaller."]}, "run_times": {"this_property": ["PBEsol single point, 2 runs (11 atoms): 6 s (45 k-points) and 24 s (539 k-points) on 4 vCPUs (Intel Xeon).", "PBEsol relaxation (11 atoms, 225 k-points, 7 steps): 33 s on 4 vCPUs (Intel Xeon).", "PBEsol+SOC DFPT electron–phonon coupling with its ground state, Boltzmann resistivity and Eliashberg equations, completed despite an imaginary phonon, 2 runs (11 atoms): 47 min (128 k-points, 16-point q-mesh, 3,456-point fine k- and q-mesh) and 58 min (324 k-points, 12-point q-mesh, 6,144-point fine k- and q-mesh) on 60 vCPUs (Intel Xeon).", "Together these used 105 vCPU-hours."]}}